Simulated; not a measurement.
{"formula": "YbAu3Al7", "space_group": "R-3c", "property": "relaxed structure and formation energy", "method": {"name": "r²SCAN", "program": "our DFT code", "known_error": "On alloys and other crystals with few anions or none in our tests, it missed measured formation enthalpies by 0.05 eV per atom and volumes by 1.5% on average."}, "notes": ["A learned potential took the relaxation's first steps, and DFT finished it. No distortion of lower symmetry was looked for, except any that an order of spins or orbitals brings, so the crystal may be unstable against one.", "The values with spin–orbit coupling rest on a further run, with no atom moved and the spins started along c. All the others leave it out. In our tests on six compounds, our DFT code and VASP differed by 0.01 eV per atom on average in the coupling's effect on the formation energy.", "The hull is built from a list of measured and predicted phases of these elements, in the same method. Most of those were relaxed by a learned potential and then loosely by DFT, which in a few left the potential's cell as it was.", "In our tests the cohesive energies of 22 transition metals missed by 0.4 eV per atom on average, and a compound carries its elements' errors in proportion.", "The states at the Fermi level are averaged over about 0.1 eV.", "A label such as Al1 counts that element's sites, in the structure's order.", "The formation energy is relative to fcc Yb, fcc Au and fcc Al.", "Our list of phases has no other structure of this formula, so none was compared.", "r²SCAN binds trivalent Yb too weakly, by about 0.6 eV for each Yb atom beyond its usual error, and divalent YbCl₂ by 0.4, in our tests against measurement. It also puts Yb's filled 4f levels too high, which narrows the gap of a compound of divalent Yb or closes it."], "caution": "Some of these results are doubtful; see the notes after them.", "values": {"formation_energy_eV_per_atom": -0.519, "energy_above_hull_meV_per_atom": 10, "cohesive_energy_eV_per_atom": 3.92, "band_gap_eV": 0.0, "states_at_fermi_level_per_eV_per_atom": 0.57, "unenhanced_sommerfeld_coefficient_mJ_per_K2_per_mol_of_atoms": 1.35, "density_g_per_cm3": 8.05, "volume_Å3_per_atom": 17.86, "magnetic_order": "antiferromagnetic", "kind_of_order_is_decided_in_this_method": false, "net_moment_μB_per_formula_unit": 0.0, "formation_energy_with_spin_orbit_eV_per_atom": -0.558, "band_gap_with_spin_orbit_eV": 0.0, "states_at_fermi_level_with_spin_orbit_per_eV_per_atom": 0.81, "dimensions_of_bonding": 3, "is_polar": false, "nearest_neighbours_Å": {"Au–Al": 2.58, "Yb–Au": 3.23}, "neighbours": {"Yb": "6 Au at 3.23 Å and 12 Al (6 at 3.32 and 6 at 3.35 Å)", "Au": "7 Al at 2.58 to 2.66 Å and 2 Yb at 3.23 Å", "Al1": "3 Au at 2.61 Å and 6 Al at 2.87 Å", "Al2": "3 Au (1 at 2.58, 1 at 2.59 and 1 at 2.66 Å), 5 Al (2 at 2.79, 2 at 2.87 and 1 at 2.89 Å) and 2 Yb at 3.32 and 3.35 Å"}, "lowest_mixture_of_other_formulas": [{"formula": "AuAl2", "space_group": "Fm-3m", "share_of_atoms": 0.545, "formation_energy_eV_per_atom": -0.483, "structure_is_from": "the Materials Project"}, {"formula": "YbAuAl3", "space_group": "I4mm", "share_of_atoms": 0.455, "formation_energy_eV_per_atom": -0.585, "structure_is_by_analogy": true}], "energy_above_that_mixture_meV_per_atom": 10}, "measured": ["Measured at an unlisted temperature: a = 8.027 Å and c = 21.111 Å (Latturner et al., Journal of Solid State Chemistry 170, 48, 2003; COD 1534430). The relaxed volume is 0.1% larger. In the measured cell, the relaxed fractional coordinates put every atom within 0.03 Å of its measured place.", "Measured: volume 17.85 Å³/atom (diffraction)."], "structure": {"cell": {"a": 8.033, "c": 21.094}, "sites": [["Yb", "6b", 0, 0, 0], ["Au", "18e", 0.3251, 0, 0.25], ["Al", "6a", 0, 0, 0.25], ["Al", "36f", 0.0103, 0.2056, 0.1373]], "relaxed_in": "r²SCAN", "before_relaxation": {"source": "a measured one from the Crystallography Open Database", "space_group": "R-3c", "cell": {"a": 8.027, "c": 21.111}, "sites": [["Yb", "6b", 0, 0, 0], ["Au", "18e", 0.3247, 0, 0.25], ["Al", "6a", 0, 0, 0.25], ["Al", "36f", 0.0111, 0.2089, 0.1371]]}}, "notes_on_the_results": {"notes": ["The relaxed crystal is itself among the listed phases, one from the Materials Project, and the Materials Project or the COD lists a sample in its space group.", "The magnetic order is undecided, since the lowest states are too close to rank with confidence. DFT often gives a metal weak moments that the real one lacks, so this one's may not be real.", "Spin–orbit coupling's change in the states at the Fermi level is so large that it may come from a sharp peak in the density of states, and is then unreliable."]}, "run_times": {"relaxation_and_ground_state": ["Our DFT code, r²SCAN single point, 2 runs (22 atoms): 26 s (108 k-points, light settings) and 99 s (3×3×3 k-mesh, spin-polarised) on 4 vCPUs (AMD EPYC).", "Our DFT code, r²SCAN single point, 8 runs (spin-polarised): from 35 s (22 atoms, 108 k-points, light settings) to 9.1 min (44 atoms, 54 k-points, light settings) on 16 vCPUs (AMD EPYC), summing to 28 min.", "Our DFT code, r²SCAN relaxation (22 atoms, 100 k-points, spin-polarised, 5 steps): 2.7 min on 16 vCPUs (AMD EPYC).", "Our DFT code, r²SCAN single point with band energies (44 atoms, 108 k-points, bands at 120 k-points, spin-polarised): 22 min on 16 vCPUs (AMD EPYC).", "Our DFT code, r²SCAN single point with density of states (44 atoms, 24 k-points, 192-point k-mesh for the density of states, spin-polarised): 16 min on 16 vCPUs (AMD EPYC).", "Our DFT code, r²SCAN+SOC single point with density of states, with its SCF unconverged (44 atoms, 24 k-points, 192-point k-mesh for the density of states): 58 min on 16 vCPUs (AMD EPYC).", "Our DFT code, r²SCAN+SOC single point with density of states (44 atoms, 24 k-points, 192-point k-mesh for the density of states): 93 min on 32 vCPUs (AMD EPYC).", "Together these used 84 vCPU-hours."]}}